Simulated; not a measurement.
{"formula": "KClO3", "space_group": "P2_1/m", "property": "relaxed structure and ground state", "method": {"name": "r²SCANh", "program": "dft", "in_general": "The crystal is relaxed with density functional theory in a plane-wave PAW code, using r²SCANh, a hybrid of r²SCAN with a tenth of exact exchange, with spin. DFT starts from a learned potential's guess (PET-MAD or PET-OMat) where that lies near the starting structure, and from the starting structure too where the guess goes far. A few collinear magnetic orders are tried wherever a moment survives, and the relaxation keeps the starting symmetry unless such an order lowers it. All this is at 0 K, for perfectly ordered crystals, without zero-point energy, spin–orbit coupling, a Hubbard U or long-range dispersion forces. Here r²SCAN relaxes each crystal first and searches its magnetic orders. r²SCANh then relaxes it again on a coarser k-mesh, and its energy is corrected to the usual mesh by the change that r²SCAN shows between the two. That leaves an error of about 2 meV per atom in an insulator, and up to 20 in a metal. Where both functionals give a crystal no moments and a gap of over 0.15 eV, and r²SCAN shows that the coarser mesh displaces its structure, that is corrected in the same way."}, "values": {"volume_Å3_per_atom": 16.96, "density_g_per_cm3": 2.4, "formation_energy_eV_per_atom": -0.784, "band_gap_eV": 6.94, "least_direct_gap_eV": 6.94, "magnetic_order": "none"}, "structure": {"cell": {"a": 4.639, "b": 5.566, "c": 6.901, "beta": 107.94}, "sites": [["K", "2e", 0.1482, 0.25, 0.29], ["Cl", "2e", 0.4456, 0.25, 0.8259], ["O", "2e", 0.7808, 0.25, 0.8823], ["O", "4f", 0.3389, 0.0363, 0.6954]], "relaxed_in": "r²SCANh", "starting_structure": "a measured one from the Crystallography Open Database", "before_relaxation": {"space_group": "P2_1/m", "cell": {"a": 4.63, "b": 5.568, "c": 6.968, "beta": 108.37}, "sites": [["K", "2e", 0.1469, 0.25, 0.2914], ["Cl", "2e", 0.4465, 0.25, 0.8255], ["O", "2e", 0.7844, 0.25, 0.8835], ["O", "4f", 0.3399, 0.0361, 0.6943]]}}, "measured": ["Measured at an unlisted temperature: a = 4.630 Å, b = 5.568 Å, c = 6.968 Å and β = 108.37° (Acta Crystallographica B 37, 913, 1981; COD 2106873). The relaxed volume is 0.6% smaller. In the measured cell, the relaxed fractional coordinates put every atom within 0.02 Å of its measured place."], "notes_on_the_results": {"notes": ["Relaxed KClO₃: space group P2_1/m, 10 atoms in the primitive cell, 16.96 Å³ per atom, 2.40 g/cm³", "Neighbours: K has 9 O at 2.79 to 3.08 Å. Cl has 3 O at 1.48 Å. O1 has 1 Cl at 1.48 Å and 3 K (1 at 2.80 and 2 at 3.08 Å). O2 has 1 Cl at 1.48 Å and 3 K (1 at 2.79, 1 at 2.84 and 1 at 2.92 Å).", "Formation energy: −0.784 eV per atom, from bcc K (space group Im-3m), Cl₂ molecules and O₂ molecules.", "Magnetism: no moments.", "r²SCAN had relaxed the crystal to 17.04 Å³ per atom.", "Band gap (r²SCANh): 6.94 eV, direct, at a point near k = (0.5, 0.3, −0.5). The valence bands are as high at a point near k = (0.5, 0.19, −0.5), to within 0.01 eV. On this structure r²SCAN's gap is 6.03 eV, and direct. Here k is in the reciprocal axes of the conventional cell."]}, "run_times": {"this_calculation": ["r²SCAN single point, 4 runs (10 atoms): from 3 s (24 k-points) to 8 s (240 k-points) on 4 vCPUs (AMD EPYC), summing to 25 s.", "r²SCAN relaxation (10 atoms, 48 k-points, 7 steps): 11 s on 4 vCPUs (AMD EPYC).", "r²SCANh relaxation (10 atoms, 24 k-points, 7 steps): 27 s on 16 vCPUs (AMD EPYC).", "r²SCAN single point with band energies (10 atoms, 60 k-points, bands at 129 k-points): 4 s on 16 vCPUs (AMD EPYC).", "r²SCAN single point with band energies, 2 runs (10 atoms, 60 k-points): 4 s (bands at 15 k-points) and 6 s (bands at 44 k-points) on 4 vCPUs (AMD EPYC).", "r²SCANh single point with band energies (10 atoms, 36 k-points, bands at 3 k-points): 8 s on 16 vCPUs (AMD EPYC).", "Together these used 13 vCPU-minutes."]}}